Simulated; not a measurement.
{"subject": "A step of wet etching: the Si–H bond of Si(SiH₃)(OH)₂–H, attacked in water by H₂O₂ with NH₃, as an oxidant, with 3 further water molecules", "context": "The cluster is a free molecule that stands for one site of silicon, with no lattice to hold it. The etchant is met in the SC-1 clean. Clusters and etchants are crossed systematically, so this needn't be a workable etch, and one step's rate isn't a film's etch rate.", "cluster_smiles": "O[Si:1](O)([SiH3])[H:2]", "etchant_smiles": "[OH:3][OH:4].N", "numbered_atoms": "1 is the centre, 2 leaves it, and 3 or an atom like it attacks, and parts from 4. Protons on N, O, S and halogens are free to move, so the names are of the starting forms.", "total_charge": 0, "method": {"search": "A learned potential (OrbMol-v2), with a correction for the solvent that we fitted to DFT, searched at random for the complexes, intermediates and saddles, with protons passing directly or by way of the other molecules. It kept only paths on which the named etchant breaks the named bond, though a water may bind the centre too, and which leave the cluster's other bonds whole. So an attack by another of the molecules, on another bond or on a capping group may be faster. Most of that search ran on a quicker network that we taught to copy the potential, which then refined the lowest. All structures are closed shells, so no path by way of radicals, or of the solid's own electrons and holes, was searched.", "structures_and_vibrations": "B3LYP-D4 in PySCF, in a C-PCM continuum of water with SMD's radii (but at least 2 Å for metals), then converged the lowest candidates, followed each saddle downhill to both its ends by relaxations in short steps, and gave the vibrations, by differences of its forces. Its basis is def2-SVP on H to F, and def2-TZVP on heavier atoms without the main groups' f functions, with diffuse functions on N, chalcogens and halogens. Every structure, vibration and energy here is from DFT or beyond. ", "energies": "Final energies are single points by PySCF, in the def2-TZVPD basis with density fitting, in SMD's continuum of water at 25 °C, with SMD18's radii for Br and I and at least 2 Å for each metal. Elements past Kr have def2's scalar-relativistic core potentials, and there is no other relativity, no spin–orbit coupling and no counterpoise correction. The second continuum is C-PCM, with 1.2 times the van der Waals radii (1.32 Å for H, and at least 2.4 Å for metals) and no surface tensions. The values in a vacuum are on the same structures. There most ions with two or more negative charges don't bind their last electrons, which only the basis holds in. CCSD(T) is a composite estimate of its basis limit in a vacuum, with ωB97M-V's solvation energy added: Hartree–Fock in quadruple zeta, MP2's correlation extrapolated from triple and quadruple zeta (both by PySCF), and Psi4's DLPNO-CCSD(T) less its local MP2 in triple zeta, with its normal cut-offs, but for a tight one on pairs and looser ones on triples. The bases are jun-cc-pV(n+d)Z for H, B to F and Al to Cl, cc-pwCVnZ for the d block, and aug-cc-pwCVnZ less its highest diffuse shell for the heavier p block, with core potentials from Cu on. The d block's outer cores and the heavier p block's d shells are correlated, and other cores are frozen. On 14 small reactions of ours, the local approximation was 0.014 eV (0.6% of their mean size) from canonical CCSD(T) on average, and at most 0.04 eV (3%), and bound every complex a little too weakly.", "charges_and_bond_orders": "Charges, Wiberg's bond orders (both in intrinsic atomic orbitals) and frontier levels are ωB97M-V's in SMD. Atoms are numbered by their lines in that point's own structure, and angles are in degrees.", "free_energies": "A free energy adds to each method's energy the zero-point and thermal terms of a rigid rotor and harmonic oscillator, with Grimme's free-rotor entropy for soft modes, at 1 mol/L. Each state is the lowest arrangement that was found for it, with no symmetry number or entropy of conformers, so values are for one bond. Changes of conformer and of hydrogen bonds, the moves of protons away from an intermediate's centre or within the reactants' and products' complexes, and a metal's uptake of water are all taken to be fast.", "barriers_and_rates": "The barrier is the largest rise in free energy along the path, from the separate reactants, their complex, or any intermediate that is reached before that rise's top. B3LYP-D4, with estimated thermal terms, judges which minima off the path are so reached. But where such a minimum seemed deep enough to raise the barrier, and its way in lay within about 30 kJ/mol of that top, ωB97M-V at 25 °C settles it for all methods. Every method's barrier is along the path that is lowest by ωB97M-V, which needn't be its own lowest. Rates are Eyring's, with no tunnelling or recrossing. The continuum is that of pure water at 25 °C at every temperature, which is a rough stand-in for a hot or concentrated bath, and its own entropy is counted in the energy. Bringing molecules together costs a gas's entropy here, so a barrier from the separate reactants probably grows too fast with temperature, by roughly 15 kJ/mol in 100 K, and these rates give no reliable activation energy."}, "known_errors": "These calculations missed their check against measurements, in every method. On 31 measured rates of molecules in water, ωB97M-V's barriers are 13 kJ/mol (17%) off on average, which is over a hundredfold in rate. It orders 49 of 53 clearly different pairs of molecules' rates rightly, but its differences are about as far off as the measured ones are large. Against 19 etch rates of Si, Ge and their compounds, each taken as one site's barrier, it's 27 kJ/mol (30%) off, and orders only 16 of 21 clear pairs rightly, so it doesn't predict selectivities. Its 22 activation energies are 30 kJ/mol (51%) too low on average. No molecule tested an oxidation, fluoride's attack on Si, or any bond of Si or Ge but Si–O, and nothing tested HfO₂, ZrO₂, a low-k film or any III–V compound but AlN. For Si–Si and Si–H bonds, ωB97M-V's barriers are 4 kJ/mol (5%) off on average against five etch rates of silicon, in baths with no oxidant. In our oxidations by peroxides, ωB97M-V is on average 14 kJ/mol (about 12% of the barrier) above CCSD(T) at 100 highest saddles whose O–O is over 1.7 Å, by up to 49, but on average level with it at 292 shorter ones. So a barrier with a long O–O is probably too high, and its choice between two mechanisms with unlike O–O lengths is unreliable. The products' complex is the lowest oxidised form that was found, which may lie further steps beyond the last saddle. In our own tests, three new searches in place of the one, with an earlier and less thorough way of following them up, moved 102 barriers by 4 kJ/mol (6%) on average, 13 of them by over 10, and by at most 26. Converging and vibrating the structures again in a triple-zeta basis on every atom moved 21 smaller cases' barriers by 1.2 kJ/mol (1.4%) on average, and by at most 4. The forces leave out the grid's response. Adding it, on a finer grid, moved 34 structures' free energies by 0.3 kJ/mol on average (0.4% of a typical barrier), and by at most 3.", "separate_reactants": {"about": "The zero of every level is the cluster alone at 1 mol/L, and the etchant together with its waters at 1 mol/L, each in the continuum. That leaves out the coming together of NH₃ and H₂O₂ from a dilute bath, whose free energy is +3 kJ/mol by ωB97M-V at 1 mol/L, from three waters round each.", "cluster": {"centre": "Si2", "centre's_charge": 1.24, "centre's_neighbours": [{"atoms": "Si2–H6", "group": "H, which leaves", "length_ang": 1.486, "bond_order": 0.87, "charge": -0.21}, {"atoms": "Si2–O1", "group": "OH", "length_ang": 1.658, "bond_order": 0.75, "charge": -0.92, "hydrogen_bonds_accepted": 0, "angle_from_the_leaving_atom": 109}, {"atoms": "Si2–O3", "group": "OH", "length_ang": 1.658, "bond_order": 0.75, "charge": -0.92, "hydrogen_bonds_accepted": 0, "angle_from_the_leaving_atom": 109}, {"atoms": "Si2–Si4", "group": "SiH₃", "length_ang": 2.342, "bond_order": 0.96, "charge": 0.35, "angle_from_the_leaving_atom": 115}], "highest_filled_eV": -10.141, "lowest_empty_eV": 0.832}, "etchant_with_its_waters": {"molecules": "H₂O₂ + NH₃ + 3 H₂O", "highest_filled_eV": -10.094}}, "mechanism": "oxidation in several steps", "lowest_path_found": [{"point": "the reactants' complex", "molecules": "Si₂H₅O₂⁻ + H₂O₂ + NH₄⁺ + 3 H₂O", "free_energy_at_25_C_kJ_per_mol": {"ωB97M-V": 25.6, "PBE0-D3(BJ)": 16.9, "r²SCAN-D4": 12.0, "LC-ωPBE-D3(BJ)": 25.9, "CCSD(T)": 29.4, "ωB97M-V in C-PCM": 29.2}, "energy_without_thermal_terms_by_ωB97M-V_kJ_per_mol": -44.5, "centre": "Si2", "centre's_charge": 1.22, "centre's_neighbours": [{"atoms": "Si2–H5", "group": "H, which leaves", "length_ang": 1.495, "bond_order": 0.85, "charge": -0.22}, {"atoms": "Si2–O1", "group": "O", "length_ang": 1.609, "bond_order": 0.92, "charge": -1.06, "hydrogen_bonds_accepted": 2, "angle_from_the_leaving_atom": 112}, {"atoms": "Si2–O3", "group": "OH", "length_ang": 1.672, "bond_order": 0.72, "charge": -0.95, "hydrogen_bonds_accepted": 0, "angle_from_the_leaving_atom": 103}, {"atoms": "Si2–Si4", "group": "SiH₃", "length_ang": 2.369, "bond_order": 0.9, "charge": 0.26, "angle_from_the_leaving_atom": 109}]}, {"point": "saddle 1", "what": "Between the two ends of its descents, Si2–O6 forms.", "unstable_mode_per_cm": "100i", "that_mode_mostly_changes": ["Si2–O6"], "free_energy_at_25_C_kJ_per_mol": {"ωB97M-V": 52.4, "r²SCAN-D4": 41.6, "LC-ωPBE-D3(BJ)": 56.0, "ωB97M-V in C-PCM": 55.0}, "energy_without_thermal_terms_by_ωB97M-V_kJ_per_mol": -19.2, "centre": "Si2", "centre's_charge": 1.21, "centre's_neighbours": [{"atoms": "Si2–H5", "group": "H, which leaves", "length_ang": 1.506, "bond_order": 0.83, "charge": -0.25}, {"atoms": "Si2–O1", "group": "OH", "length_ang": 1.685, "bond_order": 0.7, "charge": -0.89, "hydrogen_bonds_accepted": 1, "angle_from_the_leaving_atom": 99}, {"atoms": "Si2–O3", "group": "OH", "length_ang": 1.663, "bond_order": 0.74, "charge": -0.89, "hydrogen_bonds_accepted": 1, "angle_from_the_leaving_atom": 99}, {"atoms": "Si2–Si4", "group": "SiH₃", "length_ang": 2.338, "bond_order": 0.93, "charge": 0.32, "angle_from_the_leaving_atom": 106}, {"atoms": "Si2–O6", "group": "O(O)", "length_ang": 2.34, "bond_order": 0.18, "charge": -0.53, "hydrogen_bonds_accepted": 2, "angle_from_the_leaving_atom": 176}]}, {"point": "intermediate 1", "what": "an adduct", "molecules": "Si₂H₇O₄⁻ + NH₄⁺ + 3 H₂O", "free_energy_at_25_C_kJ_per_mol": {"ωB97M-V": 27.3, "PBE0-D3(BJ)": 27.0, "r²SCAN-D4": 18.8, "LC-ωPBE-D3(BJ)": 30.6, "CCSD(T)": 32.0, "ωB97M-V in C-PCM": 27.3}, "energy_without_thermal_terms_by_ωB97M-V_kJ_per_mol": -43.9, "centre": "Si2", "centre's_charge": 1.22, "centre's_neighbours": [{"atoms": "Si2–H5", "group": "H, which leaves", "length_ang": 1.496, "bond_order": 0.82, "charge": -0.22}, {"atoms": "Si2–O1", "group": "OH", "length_ang": 1.759, "bond_order": 0.57, "charge": -0.9, "hydrogen_bonds_accepted": 1, "angle_from_the_leaving_atom": 89}, {"atoms": "Si2–O3", "group": "OH", "length_ang": 1.706, "bond_order": 0.66, "charge": -0.88, "hydrogen_bonds_accepted": 1, "angle_from_the_leaving_atom": 128}, {"atoms": "Si2–Si4", "group": "SiH₃", "length_ang": 2.356, "bond_order": 0.9, "charge": 0.27, "angle_from_the_leaving_atom": 118}, {"atoms": "Si2–O6", "group": "O(O)", "length_ang": 1.891, "bond_order": 0.45, "charge": -0.55, "hydrogen_bonds_accepted": 1, "angle_from_the_leaving_atom": 79}]}, {"point": "saddle 2", "what": "Between the two ends of its descents, H5–O6 forms, Si2–H5 breaks, O6–O7 breaks and H12 moves from O1 to O7.", "unstable_mode_per_cm": "625i", "that_mode_mostly_changes": ["H5–O6", "O6–O7"], "free_energy_at_25_C_kJ_per_mol": {"ωB97M-V": 76.8, "PBE0-D3(BJ)": 57.4, "r²SCAN-D4": 23.1, "LC-ωPBE-D3(BJ)": 96.7, "CCSD(T)": 65.9, "ωB97M-V in C-PCM": 79.7}, "energy_without_thermal_terms_by_ωB97M-V_kJ_per_mol": 13.9, "centre": "Si2", "centre's_charge": 1.35, "centre's_neighbours": [{"atoms": "Si2–H5", "group": "H, which leaves", "length_ang": 1.623, "bond_order": 0.51, "charge": -0.2}, {"atoms": "Si2–O1", "group": "OH", "length_ang": 1.711, "bond_order": 0.61, "charge": -0.9, "hydrogen_bonds_accepted": 1, "angle_from_the_leaving_atom": 161}, {"atoms": "Si2–O3", "group": "OH", "length_ang": 1.684, "bond_order": 0.69, "charge": -0.93, "hydrogen_bonds_accepted": 0, "angle_from_the_leaving_atom": 95}, {"atoms": "Si2–Si4", "group": "SiH₃", "length_ang": 2.358, "bond_order": 0.87, "charge": 0.26, "angle_from_the_leaving_atom": 90}, {"atoms": "Si2–O6", "group": "O(O)", "length_ang": 1.71, "bond_order": 0.63, "charge": -0.56, "hydrogen_bonds_accepted": 1, "angle_from_the_leaving_atom": 63}], "other_changing_bonds": [{"atoms": "H5–O6", "length_ang": 1.742, "bond_order": 0.2}, {"atoms": "O6–O7", "length_ang": 1.697, "bond_order": 0.71}]}, {"point": "the products' complex", "molecules": "Si₂H₅O₃⁻ + NH₄⁺ + 4 H₂O", "free_energy_at_25_C_kJ_per_mol": {"ωB97M-V": -427.6, "PBE0-D3(BJ)": -427.6, "r²SCAN-D4": -434.3, "LC-ωPBE-D3(BJ)": -425.9, "CCSD(T)": -436.3, "ωB97M-V in C-PCM": -422.4}, "energy_without_thermal_terms_by_ωB97M-V_kJ_per_mol": -504.4, "centre": "Si2", "centre's_charge": 1.5, "centre's_neighbours": [{"atoms": "Si2–H5", "group": "H(O), which leaves", "length_ang": 2.967, "bond_order": 0, "charge": 0.39}, {"atoms": "Si2–O1", "group": "O", "length_ang": 1.592, "bond_order": 0.96, "charge": -1.08, "hydrogen_bonds_accepted": 2}, {"atoms": "Si2–O3", "group": "OH", "length_ang": 1.66, "bond_order": 0.73, "charge": -0.95, "hydrogen_bonds_accepted": 0}, {"atoms": "Si2–Si4", "group": "SiH₃", "length_ang": 2.351, "bond_order": 0.89, "charge": 0.27}, {"atoms": "Si2–O10", "group": "OH", "length_ang": 1.693, "bond_order": 0.65, "charge": -0.9, "hydrogen_bonds_accepted": 0}]}], "barrier": {"at_25_C_kJ_per_mol": {"ωB97M-V": 76.8, "PBE0-D3(BJ)": 57.4, "LC-ωPBE-D3(BJ)": 96.7, "CCSD(T)": 65.9, "ωB97M-V in C-PCM": 79.7}, "range_over_the_methods_kJ_per_mol": 55.1, "that_range_as_percent_of_ωB97M-V's_barrier": 72, "by_ωB97M-V_it_runs": "from the separate reactants to saddle 2", "its_parts_by_ωB97M-V_kJ_per_mol": {"energy_in_a_vacuum": 8.1, "the_continuum": 5.8, "zero_point_energy": 6.8, "thermal_enthalpy": -1.4, "minus_T_times_entropy": 57.4}, "the_same_rise_by_the_structures'_B3LYP-D4_kJ_per_mol": 63.5}, "rates": [{"celsius": 25, "barrier_by_ωB97M-V_kJ_per_mol": 76.8, "log10_of_the_rate_per_second_with_1_mol_per_L_of_etchant_with_its_parts_together": {"ωB97M-V": -0.7, "PBE0-D3(BJ)": 2.7, "r²SCAN-D4": 5.5, "LC-ωPBE-D3(BJ)": -4.1, "CCSD(T)": 1.3, "ωB97M-V in C-PCM": -1.2}}, {"celsius": 80, "barrier_by_ωB97M-V_kJ_per_mol": 87.5, "log10_of_the_rate_per_second_with_1_mol_per_L_of_etchant_with_its_parts_together": {"ωB97M-V": -0.1, "PBE0-D3(BJ)": 2.8, "r²SCAN-D4": 5.0, "LC-ωPBE-D3(BJ)": -3.0, "CCSD(T)": 1.5, "ωB97M-V in C-PCM": -0.5}}], "net_reaction": {"about": "That bond's reaction with the neutral reagent, between separate molecules in the continuum with no explicit water, each at 1 mol/L but for water, which is pure. The path's own products may differ from these, as by taking up water. Against eight measured equilibria, ωB97M-V's net reactions are 28 kJ/mol (109%) too favourable for the four in which HF replaces a borate's OH, and 6 (47%) off on average for the rest.", "smiles": "OO + O[SiH](O)[SiH3] >> O + O[Si](O)(O)[SiH3]", "free_energy_at_25_C_kJ_per_mol": {"ωB97M-V": -448.6, "PBE0-D3(BJ)": -442.6, "r²SCAN-D4": -447.5, "LC-ωPBE-D3(BJ)": -448.8, "CCSD(T)": -459.9, "ωB97M-V in C-PCM": -446.1}, "energy_without_thermal_terms_by_ωB97M-V_kJ_per_mol": -467.0}, "starts_in_the_search": 9026, "series": ["Si–H, with OH or SiH₃ on the centre, in which what changes is the number of SiH₃ groups on the centre", "Si(SiH₃)–H, with H or OH on the centre, in which what changes is the number of OH groups on the centre", "Si(SiH₃)(OH)₂–H with each etchant"], "structures_ang": {"the separate cluster": ["O -0.580 -1.739 -0.447", "Si -0.658 -0.163 0.062", "O -0.784 -0.036 1.710", "Si 1.394 0.815 -0.506", "H -1.400 -2.255 -0.507", "H -1.851 0.473 -0.554", "H -1.647 -0.178 2.130", "H 1.439 2.221 -0.027", "H 2.509 0.057 0.121", "H 1.578 0.806 -1.981"], "the reactants' complex": ["O -0.553 1.754 0.469", "Si 0.401 2.253 -0.726", "O 1.753 1.291 -0.926", "Si -0.750 2.321 -2.796", "H 0.997 3.596 -0.450", "O -2.009 -0.306 0.184", "O -1.804 -0.686 -1.193", "N 0.580 0.521 2.539", "O -0.857 -1.924 2.010", "O 0.857 -1.284 -1.316", "O 1.453 -2.771 0.859", "H -1.450 0.566 0.281", "H 1.543 0.344 -1.107", "H -2.216 2.543 -2.638", "H -0.243 3.428 -3.661", "H -0.575 1.063 -3.575", "H -1.367 -1.428 1.315", "H -0.851 -0.970 -1.222", "H 1.587 0.397 2.390", "H 0.151 1.080 1.718", "H 0.432 1.010 3.427", "H -1.504 -2.437 2.516", "H 1.467 -3.727 0.699", "H 1.104 -1.745 -2.132", "H 1.129 -1.884 -0.570", "H 0.603 -2.597 1.334", "H 0.121 -0.409 2.569"], "saddle 1": ["O -1.654 1.428 1.107", "Si -0.292 1.820 0.196", "O 1.123 1.074 0.651", "Si -0.553 2.114 -2.109", "H -0.023 3.187 0.768", "O -0.842 -0.319 -0.577", "O -2.283 -0.522 -0.577", "N -0.219 -1.978 1.389", "O 0.357 -1.739 -2.411", "O 2.304 -1.000 -0.626", "O 1.225 -0.163 3.110", "H -1.983 2.144 1.672", "H 1.476 0.297 0.142", "H -0.394 3.541 -2.526", "H -1.892 1.681 -2.589", "H 0.481 1.344 -2.853", "H -0.457 -1.305 0.570", "H 1.222 0.415 2.310", "H 0.389 -2.732 1.057", "H -1.075 -2.389 1.774", "H 0.273 -1.441 2.131", "H -0.211 -1.214 -1.765", "H 0.091 -2.663 -2.295", "H 1.708 -1.335 -1.341", "H 3.092 -0.671 -1.084", "H 0.679 0.305 3.759", "H -2.543 0.121 0.118"], "intermediate 1": ["O -0.719 0.568 -1.960", "Si -0.916 -0.504 -0.579", "O 0.691 -1.066 -0.689", "Si -2.484 -1.979 -1.537", "H -1.426 0.659 0.212", "O -1.066 -1.262 1.147", "O -0.439 -2.568 1.308", "N 0.439 0.446 2.731", "O -0.118 3.066 -1.114", "O 2.922 0.492 -0.702", "O 1.578 2.267 0.944", "H -0.249 0.199 -2.722", "H 0.851 -1.801 -0.073", "H -2.646 -3.261 -0.787", "H -3.840 -1.355 -1.588", "H -2.140 -2.346 -2.942", "H -0.149 -0.242 2.191", "H -1.164 -3.187 1.108", "H 0.946 2.611 0.268", "H 0.841 1.162 2.070", "H 1.202 -0.049 3.204", "H 0.398 3.534 -1.788", "H -0.317 2.176 -1.510", "H -0.138 0.914 3.438", "H 3.636 -0.040 -0.320", "H 2.137 -0.111 -0.730", "H 2.170 1.678 0.420"], "saddle 2": ["O -0.084 -0.946 -2.021", "Si 0.301 -1.762 -0.566", "O 0.389 -3.313 -1.215", "Si 2.399 -0.768 -0.155", "H 0.241 -2.252 0.980", "O -1.111 -1.377 0.318", "O -2.275 -0.474 -0.525", "N -1.118 2.064 -0.306", "O -1.187 -0.152 2.790", "O 0.600 1.641 -2.557", "O 0.210 2.117 2.217", "H -1.044 -0.827 -2.132", "H 0.518 -4.017 -0.562", "H 2.245 0.386 0.780", "H 3.130 -0.253 -1.350", "H 3.301 -1.741 0.526", "H -0.443 2.059 -1.100", "H -3.051 -0.762 -0.016", "H -0.230 1.279 2.511", "H -1.766 2.851 -0.410", "H -0.602 2.152 0.598", "H -0.790 -0.760 3.432", "H -1.141 -0.631 1.928", "H -1.650 1.161 -0.322", "H 0.468 0.670 -2.417", "H 1.555 1.785 -2.492", "H 1.136 1.870 2.068"], "the products' complex": ["O 0.345 -0.698 -1.190", "Si 0.457 0.887 -1.296", "O -0.791 1.716 -0.582", "Si 0.524 1.689 -3.505", "H 1.932 0.960 1.278", "O 1.747 0.634 2.191", "O -1.988 -1.617 1.712", "N 0.845 -1.901 1.141", "O -2.072 -1.732 -0.989", "O 1.881 1.339 -0.500", "O -1.053 0.982 2.047", "H -1.166 -1.309 -1.125", "H -0.957 1.490 0.372", "H -0.743 1.381 -4.228", "H 1.633 1.055 -4.272", "H 0.725 3.164 -3.577", "H 1.350 -1.214 1.725", "H -2.759 -2.005 2.152", "H 1.374 -2.775 1.083", "H 0.698 -1.461 0.169", "H -0.086 -2.070 1.556", "H -2.159 -1.684 0.734", "H -2.702 -1.124 -1.404", "H 2.096 2.285 -0.516", "H 2.388 1.072 2.770", "H -0.100 0.868 2.249", "H -1.419 0.069 2.005"]}, "run_times": ["search by a learned potential (OrbMol-v2) plus a model of solvation (27 atoms): 759 s on 32 vCPUs (AMD EPYC).", "convergence of saddles, with the descents to their ends, by B3LYP-D4 in C-PCM water, in PySCF, 2 runs (27 atoms): 725 to 769 s each on 8 vCPUs (AMD EPYC).", "relaxation of the lowest candidates by B3LYP-D4 in C-PCM water, in PySCF, 3 runs (27 atoms): 433 to 512 s each on 8 vCPUs (AMD EPYC, Intel Xeon).", "vibrations by B3LYP-D4 in C-PCM water, in PySCF, 6 runs (17 to 27 atoms): 131 to 913 s each on 16 vCPUs (AMD EPYC, Intel Xeon).", "search by a learned potential (OrbMol-v2) plus a model of solvation, 3 runs (3 to 10 atoms): 10 to 215 s each on 4 vCPUs (AMD EPYC).", "relaxation of the lowest candidates by B3LYP-D4 in C-PCM water, in PySCF, 5 runs (3 to 17 atoms): 17 to 174 s each on 4 vCPUs (AMD EPYC).", "vibrations by B3LYP-D4 in C-PCM water, in PySCF, 4 runs (3 to 11 atoms): 7 to 167 s each on 4 vCPUs (AMD EPYC).", "search by a learned potential (OrbMol-v2) plus a model of solvation, 2 runs (11 to 17 atoms): 36 to 508 s each on 16 vCPUs (AMD EPYC).", "def2-TZVPD single points in PySCF, in four functionals in SMD water, and in ωB97M-V also in C-PCM and a vacuum, 10 runs (3 to 27 atoms): 18 to 878 s each on 4 vCPUs (AMD EPYC, Intel Xeon)."]}